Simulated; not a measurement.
{"title": "Sb (second layer) + Ge (top layer) → Sb (top layer) + Ge (second layer), on Si(001)-2×1, with its top layer of Ge", "sort": "direct exchange between the top two layers", "process": "epitaxy on Si from the vapour, or its doping, pretreatment or contamination", "equation": "Sb (second layer) + Ge (top layer) → Sb (top layer) + Ge (second layer)", "surface": "Si(001)-2×1, with its top layer of Ge: rows of dimers, eight to a cell. It is clean.", "series": [{"series": "direct exchange between the top two layers, as the dopant changes (crystal: Si; face: (001)-2×1; cover: none; top layers: with its top layer of Ge)", "what_changes": "the dopant", "here": "Sb"}, {"series": "direct exchange between the top two layers, as the top layers change (dopant: Sb; crystal: Si; face: (001)-2×1; cover: none)", "what_changes": "the top layers", "here": "with its top layer of Ge"}], "method": {"slab": "The slab has 7 atomic layers, and was built at the bulk's r²SCAN+rVV10 lattice constants. Its lowest two layers are held, as is the underside's ending of H. The top's reconstruction and cover were chosen, and weren't tested against others. For this record DFT relaxed all but the 64 held atoms of the slab's 144 (Ge₁₆Si₉₅SbH₃₂), in a periodic cell of 15.37 by 15.37 Å at 90° (2.36 nm²) that is 22.5 Å high.", "dft": "Plane-wave PAW DFT in our DFT code, with a cutoff of 510 eV (around which the plane waves fade out), the single k-point (0.25, 0.25), Gaussian smearing of 0.02 eV and a dipole correction. Structures were converged on r²SCAN+rVV10's own forces, to 0.03 eV/Å unless a doubt says otherwise, by our optimiser, in which a learned potential only chooses the next point. Each energy is then a single point with a search for lower electronic states, magnetic ones included. The values in HSE06-D3(BJ), rev-vdW-DF2 and RPBE are such single points on r²SCAN+rVV10's structures, and not those methods' own minima or saddles. RPBE has no dispersion term, so can put a state that dispersion binds, as it does a large adsorbed molecule, far too high.", "search": "Paths were searched with the potential PET-MAD (PET-MAD-S 1.6, learned from r²SCAN without spin), with D3(BJ) added. It relaxed 32 chains of images to 2 given ends, and found 32 paths, repeats included. DFT's path ran on past the finished exchange, to an end that was little or no lower, and that tail is left out. 3 of the lowest paths were then tried in DFT. The record gives one that runs downhill from the gas if there is one, and otherwise the lowest, preferring those without side reactions. Each saddle has a negative curvature in DFT, and was followed down on both sides. A lower path, or another reaction altogether, may exist.", "zero_point_terms": "They are harmonic, from the vibrations of 7 atoms at and around the reacting bonds, with all the others held. Each is for r²SCAN+rVV10's own states, and needn't suit a method whose value is between others.", "warnings": "The optimiser's points go through the program's interface for dynamics, which can warn of a trajectory's energy whenever the search jumps to an unrelated structure. A real change of electronic state at a given structure shows against its single point, and is then listed as a doubt."}, "known_errors": ["This sort of step hasn't been checked against measurements. Where 17 of our saddles' energies from the gas were set against experiments, mostly for small molecules on silicon and metals, r²SCAN+rVV10 was off by 0.38 eV on average (70% of their mean size), and too low in 16. On the same structures the error was 0.30 eV (55%) in rev-vdW-DF2, 0.28 eV (51%) in RPBE.", "In 94 random steps of this kind, a second search with two to four times the tries found a path more than 0.1 eV lower, or one with no barrier, in 6, where barriers averaged 1.0 eV. Six slower ones hadn't ended, and neither search can find a mechanism that wasn't among its routes.", "On our structures, mostly of non-metals, VASP's single points repeated 133 of r²SCAN+rVV10's barriers to 0.008 eV on average (1% of their mean size), and 159 reaction energies to 0.012 eV (1%). A finer k-mesh moved such values by under 0.01 eV on average (under 1%), and by 0.17 eV at most.", "Energies are electronic ones, extrapolated to no smearing, with no zero-point, thermal or entropy terms and no spin–orbit coupling. They hold for this slab and coverage, and the slab's size wasn't varied for this case."], "reacting_bonds": {"site_and_mechanism": "the two bonded atoms swap places directly, with no adatom or vacancy to help"}, "outcome": "6 saddles were found on the path.", "values": [{"quantity": "barrier", "definition": "The energy of saddle 6 less that of the surface before the step. It's the path's largest rise from a minimum to a later saddle. In rev-vdW-DF2 and RPBE, another of the path's saddles or minima gives a larger value, which is the one given.", "eV": {"r²SCAN+rVV10": 1.13, "HSE06-D3(BJ)": 1.38, "rev-vdW-DF2": 0.9, "RPBE": 0.97}, "agreement": "The slab's 3 methods with dispersion span 0.48 eV, or 42% of r²SCAN+rVV10's value.", "zero_point_term_to_add_eV": {"r²SCAN+rVV10": -0.03}}, {"quantity": "reverse barrier", "definition": "The energy of saddle 6 less that of the path's end. It's the largest such rise on the way back from the path's end. In rev-vdW-DF2 and RPBE, another of the path's saddles or minima gives a larger value, which is the one given.", "eV": {"r²SCAN+rVV10": 1.79, "HSE06-D3(BJ)": 1.93, "rev-vdW-DF2": 1.43, "RPBE": 1.49}, "agreement": "The slab's 3 methods with dispersion span 0.50 eV, or 28% of r²SCAN+rVV10's value.", "zero_point_term_to_add_eV": {"r²SCAN+rVV10": -0.04}}, {"quantity": "reaction energy", "definition": "The energy of the path's end less that of the surface before the step. It's negative where the step releases energy. The product is the minimum in which this path ends, and may not be the lowest.", "eV": {"r²SCAN+rVV10": -0.66, "HSE06-D3(BJ)": -0.55, "rev-vdW-DF2": -0.53, "RPBE": -0.52}, "agreement": "The slab's 3 methods with dispersion agree on the sign, and span 0.13 eV, or 20% of r²SCAN+rVV10's value. RPBE, without dispersion, has the same sign as r²SCAN+rVV10.", "zero_point_term_to_add_eV": {"r²SCAN+rVV10": 0.01}}, {"quantity": "reaction energy to the lowest product found", "definition": "The same equation's energy, to the lowest product of a separate search over sites and conformers, which was built by rule and relaxed by DFT. No path to that product was calculated. This case's series take this value. In it Sb23 is bonded to Si19, Ge7 and Ge8; Ge7 is bonded to Si38, Si39, Ge11 and Sb23.", "eV": {"r²SCAN+rVV10": -0.83, "HSE06-D3(BJ)": -0.73, "rev-vdW-DF2": -0.68, "RPBE": -0.7}, "agreement": "The slab's 3 methods with dispersion agree on the sign, and span 0.15 eV, or 18% of r²SCAN+rVV10's value. RPBE, without dispersion, has the same sign as r²SCAN+rVV10."}], "rate_constants": {"about": "log₁₀ of rates in s⁻¹ over one saddle at one site, by harmonic transition-state theory. Each takes its method's energies, and r²SCAN+rVV10's quantum vibrations of the atoms that the zero-point terms cover, with those under 50 cm⁻¹ raised to that. The spread is that of the methods with dispersion. It isn't the whole error, since tunnelling, other paths, anharmonic motion and the other atoms' entropy are left out. None is given where a barrier is too low for the theory, or from a molecule that the method binds by under 3kT. They haven't been checked against measurements, and aren't rates of growth or etching.", "tables": [{"of": "From the surface before the step over saddle 6. In rev-vdW-DF2 and RPBE another saddle or minimum gives a larger rise, so there the step is probably slower.", "rates": [{"celsius": 400, "log10_per_second": {"r²SCAN+rVV10": 5.0, "HSE06-D3(BJ)": 3.1, "rev-vdW-DF2": 7.4, "RPBE": 7.7}, "spread_in_decades": 4.3}, {"celsius": 600, "log10_per_second": {"r²SCAN+rVV10": 6.9, "HSE06-D3(BJ)": 5.5, "rev-vdW-DF2": 8.8, "RPBE": 9.0}, "spread_in_decades": 3.3}, {"celsius": 800, "log10_per_second": {"r²SCAN+rVV10": 8.2, "HSE06-D3(BJ)": 7.0, "rev-vdW-DF2": 9.6, "RPBE": 9.9}, "spread_in_decades": 2.6}, {"celsius": 1000, "log10_per_second": {"r²SCAN+rVV10": 9.0, "HSE06-D3(BJ)": 8.0, "rev-vdW-DF2": 10.2, "RPBE": 10.4}, "spread_in_decades": 2.2}]}, {"of": "Backwards from the path's end over saddle 6. In rev-vdW-DF2 and RPBE another saddle or minimum gives a larger rise, so there the step is probably slower.", "rates": [{"celsius": 400, "log10_per_second": {"r²SCAN+rVV10": 0.5, "HSE06-D3(BJ)": -0.6, "rev-vdW-DF2": 3.8, "RPBE": 4.2}, "spread_in_decades": 4.4}, {"celsius": 600, "log10_per_second": {"r²SCAN+rVV10": 3.5, "HSE06-D3(BJ)": 2.7, "rev-vdW-DF2": 6.1, "RPBE": 6.4}, "spread_in_decades": 3.4}, {"celsius": 800, "log10_per_second": {"r²SCAN+rVV10": 5.5, "HSE06-D3(BJ)": 4.8, "rev-vdW-DF2": 7.6, "RPBE": 7.8}, "spread_in_decades": 2.8}, {"celsius": 1000, "log10_per_second": {"r²SCAN+rVV10": 6.8, "HSE06-D3(BJ)": 6.2, "rev-vdW-DF2": 8.6, "RPBE": 8.8}, "spread_in_decades": 2.4}]}]}, "notes": ["Where two minima follow each other on the path, the saddle between them wasn't located. They can differ in conformation or in bonding.", "rev-vdW-DF2's values are less sure, since the program warned of saddle 6 (unconfirmed state).", "RPBE's values are less sure, since the program warned of saddle 6 (unconfirmed state)."], "states": {"about": "All of these are r²SCAN+rVV10's, unless a key names another method. An atom's number is its place in the cell, and a bonded neighbour is any atom within about 1.3 times the sum of the covalent radii, which at a saddle can be a mere contact. Energies count from the surface before the step, with any arriving gas far away. An imaginary wavenumber is from DFT's curvature along a direction that the optimiser's model gave, so its size is a lower limit. Bader's charges are left out where their basins were doubtful, and on a slab with covalent bonds between like atoms, where their signs can mislead. Löwdin's are on another scale, and are too positive by the electrons that their orbitals miss, as their mean shows. Atoms' moments are Hirshfeld's. A slab's gap and edges are those of the whole thin slab at its k-points, surface states and underside included, so they aren't the material's own. Those points omit Γ, so they can overstate even the slab's gap, and serve only to compare states. The dipole is the whole cell's, and is positive where its positive end is on top.", "in_order": [{"state": "the surface before the step", "is": "a minimum", "energy_eV": 0.0, "bonded_neighbours_Å": {"Ge11": "Si27 2.36, Ge12 2.48, Sb23 2.61", "Sb23": "Si39 2.59, Si38 2.59, Ge11 2.61, Ge7 2.70"}, "loewdin_charges_e": {"Ge11": 0.16, "Sb23": 0.31, "mean of all atoms": 0.04}, "moments_muB": {"cell": 1.0, "Ge8": 0.53}, "gap_eV": {"r²SCAN+rVV10": 0.4, "HSE06-D3(BJ)": 0.69}, "band_edges_from_the_vacuum_eV": {"r²SCAN+rVV10": {"highest_filled": -4.87, "lowest_empty": -4.47}, "HSE06-D3(BJ)": {"highest_filled": -4.92, "lowest_empty": -4.23}}, "dipole_e_Å": -0.13}, {"state": "the path's start", "is": "a minimum", "energy_eV": 0.0}, {"state": "saddle 1", "is": "a saddle", "energy_eV": 0.4, "imaginary_wavenumber_per_cm": 164, "bonded_neighbours_Å": {"Ge11": "Si27 2.36, Ge12 2.46, Sb23 2.62", "Sb23": "Si38 2.59, Si39 2.60, Ge11 2.62, Ge7 2.68"}, "loewdin_charges_e": {"Ge11": 0.15, "Sb23": 0.28, "mean of all atoms": 0.04}, "moments_muB": {"cell": 1.0, "Ge7": 0.46, "Ge8": 0.22}, "gap_eV": {"r²SCAN+rVV10": 0.43, "HSE06-D3(BJ)": 0.75}, "dipole_e_Å": -0.14}, {"state": "intermediate 1", "is": "a minimum", "energy_eV": 0.36}, {"state": "saddle 2", "is": "a saddle", "energy_eV": 0.94, "imaginary_wavenumber_per_cm": 92, "bonded_neighbours_Å": {"Ge11": "Si27 2.36, Ge12 2.47, Sb23 2.59", "Sb23": "Ge11 2.59, Ge7 2.60, Si38 2.63, Si39 3.15"}, "loewdin_charges_e": {"Ge11": 0.11, "Sb23": 0.24, "mean of all atoms": 0.04}, "moments_muB": {"cell": 1.0, "Ge7": 0.17, "Ge11": 0.13, "Sb23": 0.11, "Si39": 0.11}, "gap_eV": {"r²SCAN+rVV10": 0.24, "HSE06-D3(BJ)": 0.46}, "dipole_e_Å": -0.15, "other_bonds_since_the_reactants": "Ge7–Si39 formed"}, {"state": "intermediate 2", "is": "a minimum", "energy_eV": 0.43, "other_bonds_since_the_reactants": "Ge7–Si39 formed, and Sb23–Si39 parted"}, {"state": "saddle 3", "is": "a saddle", "energy_eV": 0.5, "imaginary_wavenumber_per_cm": 39, "bonded_neighbours_Å": {"Ge11": "Si27 2.42, Si39 2.61, Ge12 2.52, Sb23 2.64", "Sb23": "Ge7 2.63, Ge11 2.64, Si38 2.68"}, "loewdin_charges_e": {"Ge11": 0.03, "Sb23": 0.2, "mean of all atoms": 0.04}, "moments_muB": {"cell": 1.0, "Ge12": 0.3, "Ge8": 0.22}, "gap_eV": {"r²SCAN+rVV10": 0.42, "HSE06-D3(BJ)": 0.71}, "dipole_e_Å": -0.03, "other_bonds_since_the_reactants": "Ge7–Si39 and Ge11–Si39 formed, and Sb23–Si39 parted"}, {"state": "intermediate 3", "is": "a minimum", "energy_eV": 0.49, "other_bonds_since_the_reactants": "Ge11–Si39 formed, and Sb23–Si39 parted"}, {"state": "saddle 4", "is": "a saddle", "energy_eV": 1.11, "imaginary_wavenumber_per_cm": 91, "bonded_neighbours_Å": {"Ge11": "Si39 2.48, Si27 2.49, Si38 2.68, Sb23 2.61, Ge12 2.91", "Sb23": "Ge7 2.58, Ge11 2.61, Si38 3.09"}, "loewdin_charges_e": {"Ge11": -0.05, "Sb23": 0.19, "mean of all atoms": 0.04}, "moments_muB": {"cell": 1.0, "Sb23": 0.36, "Ge7": 0.18}, "gap_eV": {"r²SCAN+rVV10": 0.43, "HSE06-D3(BJ)": 0.66}, "dipole_e_Å": -0.02, "other_bonds_since_the_reactants": "Ge11–Si38 and Ge11–Si39 formed, and Sb23–Si39 parted"}, {"state": "intermediate 4", "is": "a minimum", "energy_eV": 0.9, "other_bonds_since_the_reactants": "Ge11–Si38 and Ge11–Si39 formed, and Ge11–Ge12, Sb23–Si38 and Sb23–Si39 parted"}, {"state": "saddle 5", "is": "a saddle", "energy_eV": 0.92, "imaginary_wavenumber_per_cm": 46, "bonded_neighbours_Å": {"Ge11": "Si38 2.46, Si39 2.48, Si27 2.57, Sb23 2.63", "Sb23": "Ge7 2.59, Ge11 2.63"}, "loewdin_charges_e": {"Ge11": -0.07, "Sb23": 0.17, "mean of all atoms": 0.04}, "moments_muB": {"cell": 1.0, "Sb23": 0.6}, "gap_eV": {"r²SCAN+rVV10": 0.61, "HSE06-D3(BJ)": 0.93}, "dipole_e_Å": 0.0, "other_bonds_since_the_reactants": "Ge11–Si38 and Ge11–Si39 formed, and Ge11–Ge12, Sb23–Si38 and Sb23–Si39 parted"}, {"state": "intermediate 5", "is": "a minimum", "energy_eV": 0.62, "other_bonds_since_the_reactants": "Ge11–Si38, Ge11–Si39 and Ge12–Sb23 formed, and Ge11–Ge12, Sb23–Si38 and Sb23–Si39 parted"}, {"state": "saddle 6", "is": "a saddle", "energy_eV": 1.13, "imaginary_wavenumber_per_cm": 62, "bonded_neighbours_Å": {"Ge11": "Si39 2.40, Si38 2.42, Sb23 2.61, Ge7 2.89", "Sb23": "Ge11 2.61, Ge7 2.74, Ge12 2.82"}, "loewdin_charges_e": {"Ge11": -0.05, "Sb23": 0.21, "mean of all atoms": 0.04}, "moments_muB": {"cell": 1.0, "Ge11": 0.15, "Si27": 0.13, "Sb23": 0.11, "Ge7": 0.11}, "gap_eV": {"r²SCAN+rVV10": 0.32, "HSE06-D3(BJ)": 0.52}, "dipole_e_Å": -0.13, "other_bonds_since_the_reactants": "Ge7–Ge11, Ge11–Si38, Ge11–Si39 and Ge12–Sb23 formed, and Ge11–Ge12, Ge11–Si27, Sb23–Si38 and Sb23–Si39 parted"}, {"state": "intermediate 6", "is": "a minimum", "energy_eV": 1.07, "other_bonds_since_the_reactants": "Ge7–Ge11, Ge11–Si38, Ge11–Si39 and Ge12–Sb23 formed, and Ge11–Ge12, Ge11–Si27, Sb23–Si38 and Sb23–Si39 parted"}, {"state": "the path's end", "is": "a minimum", "energy_eV": -0.66, "bonded_neighbours_Å": {"Ge11": "Si38 2.40, Si39 2.42, Ge7 2.42, Sb23 2.63", "Sb23": "Si27 2.60, Ge11 2.63, Ge12 2.72"}, "loewdin_charges_e": {"Ge11": -0.09, "Sb23": 0.17, "mean of all atoms": 0.04}, "moments_muB": {"cell": 1.0, "Ge12": 0.54}, "gap_eV": {"r²SCAN+rVV10": 0.7, "HSE06-D3(BJ)": 1.05}, "dipole_e_Å": -0.09, "other_bonds_since_the_reactants": "Ge7–Ge11, Ge11–Si38, Ge11–Si39, Ge12–Sb23 and Sb23–Si27 formed, and Ge7–Sb23, Ge11–Ge12, Ge11–Si27, Sb23–Si38 and Sb23–Si39 parted"}]}, "structures": {"about": "Positions in Å of the reacting groups and the atoms that hold them, with the vacuum along +z. The slab is periodic in its plane, so two bonded atoms may be printed a cell apart. The minima and saddles are r²SCAN+rVV10's.", "the path's start": "Ge7 8.36 3.64 15.63; Ge11 8.79 7.89 14.70; Ge12 11.16 7.69 15.40; Sb23 7.74 5.63 13.92; Si27 7.77 9.82 13.80; Si38 5.62 5.78 12.43; Si39 9.73 5.75 12.27", "saddle 1": "Ge7 8.58 3.60 15.42; Ge11 8.83 7.89 14.70; Ge12 11.19 7.66 15.35; Sb23 7.72 5.65 13.91; Si27 7.77 9.80 13.80; Si38 5.61 5.77 12.42; Si39 9.75 5.73 12.28", "saddle 2": "Ge7 8.91 3.92 14.57; Ge11 8.86 8.00 14.72; Ge12 11.21 7.68 15.42; Sb23 7.30 5.96 14.45; Si27 7.79 9.88 13.78; Si38 5.61 5.81 12.44; Si39 9.67 5.63 12.42", "saddle 3": "Ge7 8.58 4.00 14.50; Ge11 8.55 7.35 14.31; Ge12 10.89 7.66 15.20; Sb23 6.65 5.69 15.08; Si27 7.80 9.57 13.68; Si38 5.66 5.74 12.60; Si39 9.66 5.88 12.47", "saddle 4": "Ge7 8.63 3.74 14.83; Ge11 7.90 6.93 13.83; Ge12 10.50 7.59 14.95; Sb23 6.69 5.32 15.49; Si27 7.72 9.41 13.64; Si38 5.79 5.84 12.58; Si39 9.64 5.88 12.43", "saddle 5": "Ge7 8.80 3.81 14.98; Ge11 7.70 6.73 13.72; Ge12 10.61 7.58 15.12; Sb23 7.76 5.84 16.20; Si27 7.72 9.30 13.64; Si38 5.74 5.89 12.49; Si39 9.63 5.88 12.42", "saddle 6": "Ge7 9.02 4.12 14.94; Ge11 7.79 6.36 13.60; Ge12 11.26 7.41 15.53; Sb23 8.62 6.59 16.07; Si27 7.74 9.78 13.59; Si38 5.71 5.82 12.50; Si39 9.71 5.81 12.27", "the path's end": "Ge7 8.79 3.80 14.66; Ge11 7.75 5.80 13.77; Ge12 10.90 7.65 15.01; Sb23 8.22 7.74 15.48; Si27 7.80 9.69 13.80; Si38 5.72 5.76 12.49; Si39 9.66 5.78 12.29"}, "run_times": ["r²SCAN+rVV10 relaxation in our DFT code, with the learned potential PET-MAD choosing the steps, 6 runs (144 atoms): 179 to 539 s each on 16 vCPUs (AMD EPYC).", "r²SCAN+rVV10 single point in our DFT code, with a search for lower electronic states, 20 runs (144 atoms): 116 to 557 s each on 16 vCPUs (AMD EPYC).", "search for the step's paths with the learned potential PET-MAD and D3(BJ) (144 atoms): 2,578 s on 16 vCPUs (Intel Xeon).", "r²SCAN+rVV10 search for saddles and their ends in our DFT code, with the learned potential PET-MAD choosing the steps (144 atoms): 12,667 s on 16 vCPUs (AMD EPYC).", "rev-vdW-DF2 single point in our DFT code, with a search for lower electronic states, 2 runs (144 atoms): 113 to 171 s each on 16 vCPUs (AMD EPYC, Intel Xeon).", "RPBE single point in our DFT code, with a search for lower electronic states, 2 runs (144 atoms): 102 to 119 s each on 16 vCPUs (AMD EPYC).", "HSE06-D3(BJ) single point in our DFT code, with a search for lower electronic states, 2 runs (144 atoms): 24 to 27 s each on one H200.", "rev-vdW-DF2 single points on 7 structures in our DFT code, with a search for lower electronic states (144 atoms): 1,677 s on 16 vCPUs (AMD EPYC).", "RPBE single points on 7 structures in our DFT code, with a search for lower electronic states (144 atoms): 1,341 s on 16 vCPUs (AMD EPYC).", "HSE06-D3(BJ) single points on 7 structures in our DFT code, with a search for lower electronic states (144 atoms): 219 s on one H200.", "r²SCAN+rVV10 force constants by finite differences in our DFT code, 8 runs (144 atoms): 1,272 to 1,829 s each on 16 vCPUs (AMD EPYC)."]}